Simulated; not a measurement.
{"formula": "Hf2FePtSb2", "space_group": "I-42d", "property": "relaxed structure and formation energy", "method": {"name": "r²SCAN", "program": "dft", "known_error": "On compounds other than oxides and halides in our tests, it missed measured formation enthalpies by 0.06 eV per atom and volumes by 1.6% on average. Its competing phases and elements may have used any of our builds. Put on one zero, their energies agreed within 0.13 meV per atom in nine of ten, but about one magnetic run in fifty ended in another state."}, "notes": ["A learned potential took the relaxation's first steps, and DFT finished it. No distortion of lower symmetry was looked for, except any that an order of spins or orbitals brings, so the crystal may be unstable against one.", "The values with spin–orbit coupling rest on a further run, with no atom moved. All the others leave it out.", "The hull is built from a list of measured and predicted phases of these elements, in the same method. Most of those were relaxed by a learned potential and then loosely by DFT, which in a few left the potential's cell as it was.", "In our tests the cohesive energies of 22 transition metals missed by 0.4 eV per atom on average, and a compound carries its elements' errors in proportion.", "Our list of phases has no other structure of this formula, so none was compared.", "r²SCAN puts the magnetic metals Cr, Fe and Co too low in energy beside many of their compounds, so one that has been made can seem unstable, most of all where that element is among its competing phases. In our tests, the formation energies of CoSb, Co₂P, Zr₂Co, HfCo₂, FeGe, FeSi and Cr₃Si lay about 0.1 to 0.2 eV per atom above measured ones, but those of Pt's alloys with Cr or Fe (CrPt₃, FePt, FePt₃ and Fe₃Pt) lay about as far below.", "The gap in r²SCAN is typically 20 to 30% too narrow, by our tests."], "values": {"formation_energy_eV_per_atom": -0.745, "energy_above_hull_meV_per_atom": 0, "cohesive_energy_eV_per_atom": 5.44, "band_gap_eV": 1.3, "gap_is_direct": false, "least_direct_gap_eV": 1.36, "density_g_per_cm3": 11.87, "volume_Å3_per_atom": 19.86, "magnetic_order": "none", "formation_energy_with_spin_orbit_eV_per_atom": -0.74, "band_gap_with_spin_orbit_eV": 1.27, "least_direct_gap_with_spin_orbit_eV": 1.33, "dimensions_of_bonding": 3, "is_polar": false, "nearest_neighbours_Å": {"Fe–Sb": 2.61, "Hf–Fe": 2.65, "Hf–Pt": 2.72}, "neighbours": {"Hf": "2 Fe at 2.65 Å, 2 Pt at 2.72 Å and 6 Sb at 2.93 to 3.30 Å", "Fe": "4 Sb at 2.61 Å and 4 Hf at 2.65 Å", "Pt": "4 Hf at 2.72 Å and 4 Sb at 2.76 Å", "Sb": "2 Fe at 2.61 Å, 2 Pt at 2.76 Å and 6 Hf at 2.93 to 3.30 Å"}, "lowest_mixture_of_other_formulas": [{"formula": "HfSb", "space_group": "Cmcm", "share_of_atoms": 0.4, "formation_energy_eV_per_atom": -0.624, "structure_is_from": "the Materials Project"}, {"formula": "Hf3Pt4Sb4", "space_group": "I-42m", "share_of_atoms": 0.367, "formation_energy_eV_per_atom": -0.962, "structure_is_from": "OQMD"}, {"formula": "Fe", "share_of_atoms": 0.167}, {"formula": "HfPt", "space_group": "Cmcm", "share_of_atoms": 0.067, "formation_energy_eV_per_atom": -1.221, "structure_is_from": "the Materials Project"}], "energy_above_that_mixture_meV_per_atom": -61}, "structure": {"cell": {"a": 6.223, "c": 12.306}, "sites": [["Hf", "8d", 0.2409, 0.25, 0.125], ["Fe", "4a", 0, 0, 0], ["Pt", "4b", 0, 0, 0.5], ["Sb", "8d", 0.7705, 0.25, 0.125]], "relaxed_in": "r²SCAN", "before_relaxation": {"source": "a calculated one from the Open Quantum Materials Database", "space_group": "I-42d", "cell": {"a": 6.251, "c": 12.36}, "sites": [["Hf", "8d", 0.2415, 0.25, 0.125], ["Fe", "4a", 0, 0, 0], ["Pt", "4b", 0, 0, 0.5], ["Sb", "8d", 0.7708, 0.25, 0.125]]}}, "notes_on_the_results": {"notes": ["The formation energy is relative to hcp Hf, ferromagnetic bcc Fe, fcc Pt and rhombohedral Sb.", "The relaxed crystal is itself among the listed phases, one from OQMD.", "No moments survive from a start with parallel spins.", "The band gap is indirect, from the zone-boundary point k = (0.5, 0.5, 0) to the zone-boundary point k = (0, 0, 1). The least direct gap lies at Γ. Here k is in the reciprocal axes of the conventional cell."]}, "run_times": {"relaxation_and_ground_state": ["The learned potential PET-OMat, first guess at the structure, which DFT may not use (12 atoms): 9 s on 4 vCPUs (AMD EPYC).", "r²SCAN single point, 3 runs (12 atoms): from 9 s (32 k-points) to 23 s (144 k-points) on 4 vCPUs (AMD EPYC), summing to 53 s.", "r²SCAN relaxation (12 atoms, 36 k-points, 5 steps): 19 s on 4 vCPUs (AMD EPYC).", "r²SCAN single point with band energies, 3 runs (12 atoms, 36 k-points): from 13 s (bands at 6 k-points) to 28 s (bands at 49 k-points) on 4 vCPUs (AMD EPYC), summing to 62 s.", "r²SCAN+SOC single point with band energies (12 atoms, 32 k-points, bands at 9 k-points): 17 s on 16 vCPUs (AMD EPYC).", "Together these used 14 vCPU-minutes."]}}